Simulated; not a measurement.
{"formula": "Ta4CoSi", "space_group": "P4/mcc", "property": "optical response and colour of a metal", "method": {"name": "r²SCAN", "program": "dft", "known_error": "In our tests on 21 metals, its reflectance near 633 nm missed the measured one by 4 percentage points in the median, but by 19 to 28 in copper, TiN and AuAl₂, and in an earlier test by 38 in VN."}, "notes": ["The spectrum is that of independent particles, without local fields or spin–orbit coupling. The free electrons' damping isn't calculated, but taken as 0.1 eV. The transitions between bands are smeared by 0.1 eV, and their lifetimes, which would smooth peaks and dips, are left out.", "A reflectance is a flat surface's at normal incidence, and the colour is that of its mirror reflection in daylight. They and ε are means over polarisations. The film is free-standing and has that mean ε, and the sunlight is AM1.5G. The sphere is far smaller than the wavelength, and a value for a range is a mean over photon energy.", "The lowest plasmon is taken as the first energy at which ε₁ rises through zero with an ε₂ under 2, or under 5 if that zero is sharp. The strongest peak of energy loss can lie far higher. Over 8 eV ε₁ often grazes zero, so the plasmon can be many eV wide, and another zero could have counted. Its energy hasn't been tested against measurement.", "The remaining notes are on the crystal's structure and ground state.", "r²SCAN puts the magnetic metals Cr, Fe and Co too low in energy beside many of their compounds, so one that has been made can seem unstable, most of all where that element is among its competing phases."], "caution": "The crystal's structure or ground state is in some doubt; see the notes after the results.", "values": {"unscreened_plasma_energy_of_free_electrons_eV": 2.39, "least_unscreened_plasma_energy_over_polarisations_eV": 2.18, "polarisation_of_plasmon_and_onset": "along c", "lowest_plasmon_eV": 21.15, "interband_onset_eV": null, "reflectance_percent": {"450 nm": 54, "550 nm": 53, "633 nm": 54, "650 nm": 54}, "permittivity_at_633_nm": {"ε1": 8.0, "ε2": 25}, "interband_ε2": {"0.5 eV": 63, "0.75 eV": 38, "1 eV": 42, "1.25 eV": 36, "1.5 eV": 27, "2 eV": 25, "3 eV": 21, "5 eV": 12}, "colour_CIELAB": {"L*": 78, "a*": 0, "b*": -1, "C*": 1}, "sunlight_absorbed_by_an_opaque_piece_percent": 44, "daylight_through_a_10_nm_film_percent": 17, "width_of_hyperbolic_range_eV": 0.0, "absorption_of_a_small_sphere_in_water_um2_per_um3": {"400 to 700 nm": 10, "700 to 1350 nm": 4.1}, "mean_interband_ε2_from_800_to_2500_nm": 39}, "structure": {"cell": {"a": 6.172, "c": 4.97}, "sites": [["Ta", "8m", 0.1518, 0.3307, 0], ["Co", "2a", 0, 0, 0.25], ["Si", "2c", 0.5, 0.5, 0.25]], "relaxed_in": "r²SCAN", "starting_structure": "a calculated one, made by putting other elements into a structure from the Materials Project or the Crystallography Open Database and relaxing it with the learned potential PET-OMat"}, "ground_state": {"method": "r²SCAN", "program": "dft", "energy_above_hull_meV_per_atom": 25, "magnetic_order": "none"}, "notes_on_the_results": {"notes": ["The free electrons' plasma energy is 2.39 eV (2.2 across c and 2.8 along c). The plasmon is given for light polarised along c, where the crystal conducts best. That polarisation's ε₁ first rises through zero at 0.66 eV, but with an ε₂ of 39 that is too damped to count as a plasmon. The lowest zero that is sharp, or has little loss, is the plasmon at 21.15 eV.", "For light polarised along c, the ε₂ of the transitions between bands is already over 1 at 0.3 eV, the lowest energy that is looked at, so no onset is given. A clear window, in which it stays under 1 just above the plasmon, is looked for only where the plasmon lies under 5 eV.", "The absorption of a small sphere of it in water has no strong, clear peak between 0.5 and 5 eV, but rises to 43 μm² per μm³ by 5 eV. The sphere's plasmon needs ε₁ near −3.5 and a small ε₂.", "From 4.15 eV to 4.79 eV, ε₁ is negative for one polarisation and positive for another, and that is the widest of several such stretches. But to count as hyperbolic it has to be larger in size than ε₂ in both, and no such range is 0.05 eV wide. Within that stretch it comes nearest at 4.54 eV, where ε is 1.1 + 13i across c and −1.2 + 14i along c.", "The remaining notes are on the crystal's structure and ground state.", "The crystal lies 25 meV per atom above another structure of this formula, one from OQMD in space group I422."]}, "run_times": {"this_property": ["r²SCAN single point with independent-particle optics (12 atoms, 300 k-points, 150-point k-mesh for the optics, 182 bands, k·p interpolation between the k-points): 90 s on 4 vCPUs (AMD EPYC)."]}}